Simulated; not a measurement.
{"title": "H* + Cl* → HCl(g), at neighbouring atoms of two dimers in one row (Ge–H and Sn–Cl) on Ge(001)-2×1", "sort": "recombinative desorption", "process": "epitaxy on Ge from the vapour, or its doping, pretreatment or contamination", "equation": "H* + Cl* → HCl(g)", "surface": "Ge(001)-2×1: rows of dimers, eight to a cell. It is clean but for the reacting site. The site is neighbouring atoms of two dimers in one row (Ge and Sn), of which the first bears H and the second Cl. In the equation, * marks a group on the surface.", "series": [{"series": "recombinative desorption, as the reaction changes (crystal: Ge; face: (001)-2×1; cover of the other sites: none; site: neighbouring atoms of two dimers in one row; site's atoms: Ge and Sn)", "what_changes": "the reaction", "here": "H* + Cl* → HCl(g), at neighbouring atoms of two dimers in one row (Ge–H and Sn–Cl)"}, {"series": "recombinative desorption, as the site changes (reaction: H* + Cl* → HCl(g); crystal: Ge; face: (001)-2×1; cover of the other sites: none; site's atoms: Ge and Sn)", "what_changes": "the site", "here": "at neighbouring atoms of two dimers in one row (Ge–H and Sn–Cl)"}, {"series": "recombinative desorption, as the cover of the other sites changes (reaction: H* + Cl* → HCl(g); crystal: Ge; face: (001)-2×1; at neighbouring atoms of two dimers in one row (Ge–H and Sn–Cl))", "what_changes": "the cover of the other sites", "here": "none"}], "method": {"slab": "The slab has 7 atomic layers, and was built at the bulk's r²SCAN+rVV10 lattice constants. Its lowest two layers are held, as is the underside's ending of H. The top's reconstruction and cover were chosen, and weren't tested against others. For this record DFT relaxed all but the 64 held atoms of the slab's 146 (SnGe₁₁₁H₃₃Cl), in a periodic cell of 16.00 by 16.00 Å at 90° (2.56 nm²) that is 25 Å high.", "dft": "Plane-wave PAW DFT in our DFT code, with a cutoff of 510 eV (around which the plane waves fade out), the single k-point (0.25, 0.25), Gaussian smearing of 0.02 eV and a dipole correction. Each gas is one molecule in a box, at the same cutoff. Structures were converged on r²SCAN+rVV10's own forces, to 0.03 eV/Å unless a doubt says otherwise, by our optimiser, in which a learned potential only chooses the next point. Each energy is then a single point with a search for lower electronic states, magnetic ones included. The values in HSE06-D3(BJ), rev-vdW-DF2 and RPBE are such single points on r²SCAN+rVV10's structures, and not those methods' own minima or saddles. RPBE has no dispersion term, so can put a state that dispersion binds, as it does a large adsorbed molecule, far too high.", "search": "Paths were searched with the potential PET-MAD (PET-MAD-S 1.6, learned from r²SCAN without spin), with D3(BJ) added. From 1 choice of reacting atoms it relaxed 95 poses with the bonds half made, tried to climb from 1 of them to saddles, and drove the bonds from 10 other starts, and found 11 paths, repeats included. One of the lowest paths was then tried in DFT. Each saddle has a negative curvature in DFT, and was followed down on both sides. A lower path, or another reaction altogether, may exist.", "zero_point_terms": "They are harmonic, from the vibrations of 9 atoms at and around the reacting bonds, with all the others held. Each is for r²SCAN+rVV10's own states, and needn't suit a method whose value is between others."}, "known_errors": ["This sort of step missed our check against measurements. Against 6 measured barriers to the desorption of H₂ from Si, Ge and diamond, and of HCl and HBr from Ge, with zero-point terms added and the lowest of our mechanisms for each, r²SCAN+rVV10 was off by 0.33 eV on average (15% of their mean size), and too high in 4. On the same structures the error was 0.34 eV (15%) in HSE06-D3(BJ), 0.43 eV (19%) in rev-vdW-DF2, 0.49 eV (21%) in RPBE. Of 8 differences over 0.3 eV between those cases, r²SCAN+rVV10 had the right sign in 8, and was off by 0.63 eV (39%) on average. Most of the references rest on desorption peaks with an assumed prefactor, and are uncertain by about 15%. The largest misses, on diamond, are each for one mechanism. ", "In 94 random steps of this kind, a second search with two to four times the tries found a path more than 0.1 eV lower, or one with no barrier, in 6, where barriers averaged 1.0 eV. Six slower ones hadn't ended, and neither search can find a mechanism that wasn't among its routes.", "On our structures, mostly of non-metals, VASP's single points repeated 133 of r²SCAN+rVV10's barriers to 0.008 eV on average (1% of their mean size), and 159 reaction energies to 0.012 eV (1%). A finer k-mesh moved such values by under 0.01 eV on average (under 1%), and by 0.17 eV at most.", "Energies are electronic ones, extrapolated to no smearing, with no zero-point, thermal or entropy terms and no spin–orbit coupling. They hold for this slab and coverage, and the slab's size wasn't varied for this case."], "doubts": ["Some of these results are doubtful; see the notes after them."], "reacting_bonds": {"site_and_mechanism": "the two groups join and leave", "bonds_to_form": ["H145–Cl146"], "bonds_to_break": ["Ge11–H145"], "bonds_free_to_break_or_stay": ["Sn15–Cl146"]}, "outcome": "One saddle was found on the path. The path's largest rise is from the surface before the step to the products apart.", "values": [{"quantity": "barrier", "definition": "The energy of the saddle less that of the surface before the step.", "eV": {"r²SCAN+rVV10": 1.39, "HSE06-D3(BJ)": 1.31, "rev-vdW-DF2": 1.13, "RPBE": 1.11}, "agreement": "The slab's 3 methods with dispersion span 0.26 eV, or 19% of r²SCAN+rVV10's value.", "zero_point_term_to_add_eV": {"r²SCAN+rVV10": -0.02}}, {"quantity": "reverse barrier", "definition": "The energy of the saddle less that of the path's end.", "eV": {"r²SCAN+rVV10": 0.09, "HSE06-D3(BJ)": 0.09, "rev-vdW-DF2": 0.11, "RPBE": 0.07}, "agreement": "The slab's 3 methods with dispersion span 0.02 eV.", "zero_point_term_to_add_eV": {"r²SCAN+rVV10": 0.0}}, {"quantity": "largest rise", "definition": "Each method's own largest rise from one state to a later one, between the reactants and the products, among the states that it calculated. In r²SCAN+rVV10 it's from the surface before the step to the products apart.", "eV": {"r²SCAN+rVV10": 1.66, "HSE06-D3(BJ)": 1.58, "rev-vdW-DF2": 1.31, "RPBE": 1.11}, "agreement": "The slab's 3 methods with dispersion span 0.35 eV, or 21% of r²SCAN+rVV10's value.", "zero_point_term_to_add_eV": {"r²SCAN+rVV10": -0.05}}, {"quantity": "reaction energy", "definition": "The energy of the products apart less that of the surface before the step. It's negative where the step releases energy. The surface after is the lowest of 3 relaxed forms.", "eV": {"r²SCAN+rVV10": 1.66, "HSE06-D3(BJ)": 1.58, "rev-vdW-DF2": 1.31, "RPBE": 1.03}, "agreement": "The slab's 3 methods with dispersion agree on the sign, and span 0.35 eV, or 21% of r²SCAN+rVV10's value. RPBE, without dispersion, has the same sign as r²SCAN+rVV10.", "zero_point_term_to_add_eV": {"r²SCAN+rVV10": -0.05}}, {"quantity": "reaction energy before anything leaves", "definition": "The energy of the path's end less that of the surface before the step.", "eV": {"r²SCAN+rVV10": 1.3, "HSE06-D3(BJ)": 1.22, "rev-vdW-DF2": 1.02, "RPBE": 1.04}, "agreement": "The slab's 3 methods with dispersion agree on the sign, and span 0.28 eV, or 22% of r²SCAN+rVV10's value. RPBE, without dispersion, has the same sign as r²SCAN+rVV10.", "zero_point_term_to_add_eV": {"r²SCAN+rVV10": -0.03}}, {"quantity": "desorption energy of what leaves", "definition": "The energy of the products apart less that of the path's end. It includes the surface's relaxation afterwards, and no barrier to it was searched for.", "eV": {"r²SCAN+rVV10": 0.35, "HSE06-D3(BJ)": 0.36, "rev-vdW-DF2": 0.29, "RPBE": -0.01}, "agreement": "The slab's 3 methods with dispersion agree on the sign, and span 0.07 eV, or 20% of r²SCAN+rVV10's value.", "zero_point_term_to_add_eV": {"r²SCAN+rVV10": -0.02}}], "rate_constants": {"about": "log₁₀ of rates in s⁻¹ over one saddle at one site, by harmonic transition-state theory. Each takes its method's energies, and r²SCAN+rVV10's quantum vibrations of the atoms that the zero-point terms cover, with those under 50 cm⁻¹ raised to that. The spread is that of the methods with dispersion. It isn't the whole error, since tunnelling, other paths, anharmonic motion and the other atoms' entropy are left out. None is given where a barrier is too low for the theory, or from a molecule that the method binds by under 3kT. They haven't been checked against measurements, and aren't rates of growth or etching.", "tables": [{"of": "From the surface before the step over the saddle. The products lie above this saddle, so the whole step can be far slower.", "rates": [{"celsius": 300, "log10_per_second": {"r²SCAN+rVV10": 1.8, "HSE06-D3(BJ)": 2.5, "rev-vdW-DF2": 4.1, "RPBE": 4.3}, "spread_in_decades": 2.3}, {"celsius": 400, "log10_per_second": {"r²SCAN+rVV10": 3.6, "HSE06-D3(BJ)": 4.2, "rev-vdW-DF2": 5.6, "RPBE": 5.8}, "spread_in_decades": 2.0}, {"celsius": 500, "log10_per_second": {"r²SCAN+rVV10": 5.0, "HSE06-D3(BJ)": 5.5, "rev-vdW-DF2": 6.7, "RPBE": 6.9}, "spread_in_decades": 1.7}]}, {"of": "Backwards from the path's end over the saddle. The molecule can desorb instead, so this doesn't rank gases by how readily they react.", "rates": [{"celsius": 300, "log10_per_second": {"r²SCAN+rVV10": 12.1, "HSE06-D3(BJ)": 12.0, "rev-vdW-DF2": 11.9, "RPBE": null}, "spread_in_decades": 0.2}, {"celsius": 400, "log10_per_second": {"r²SCAN+rVV10": 12.2, "HSE06-D3(BJ)": 12.2, "rev-vdW-DF2": 12.1, "RPBE": null}, "spread_in_decades": 0.1}, {"celsius": 500, "log10_per_second": {"r²SCAN+rVV10": null, "HSE06-D3(BJ)": null, "rev-vdW-DF2": 12.2, "RPBE": null}}]}]}, "states": {"about": "All of these are r²SCAN+rVV10's, unless a key names another method. An atom's number is its place in the cell, and a bonded neighbour is any atom within about 1.3 times the sum of the covalent radii, which at a saddle can be a mere contact. Energies count from the surface before the step, with any arriving gas far away. An imaginary wavenumber is from DFT's curvature along a direction that the optimiser's model gave, so its size is a lower limit. Stiff vibrations are the harmonic ones above 1300 cm⁻¹, of the atoms around the reacting bonds alone. Bader's charges are left out where their basins were doubtful, and on a slab with covalent bonds between like atoms, where their signs can mislead. Löwdin's are on another scale, and are too positive by the electrons that their orbitals miss, as their mean shows. A slab's gap and edges are those of the whole thin slab at its k-points, surface states and underside included, so they aren't the material's own. Those points omit Γ, so they can overstate even the slab's gap, and serve only to compare states. Where a molecule has no bound empty level, its LUMO is a state of its box. The dipole is the whole cell's, and is positive where its positive end is on top.", "in_order": [{"state": "the surface before the step", "is": "a minimum", "energy_eV": 0.0, "lengths_Å": {"H145–Cl146": 4.14, "Ge11–H145": 1.53, "Sn15–Cl146": 2.38}, "stiff_vibrations_per_cm": [2070], "bonded_neighbours_Å": {"Ge11": "H145 1.53, Ge23 2.43, Ge27 2.43, Ge12 2.50", "Sn15": "Cl146 2.38, Ge27 2.63, Ge31 2.64, Ge16 2.75", "H145": "Ge11 1.53", "Cl146": "Sn15 2.38"}, "loewdin_charges_e": {"Ge11": 0.12, "Sn15": 0.53, "H145": 0.0, "Cl146": -0.36, "mean of all atoms": 0.03}, "gap_eV": {"r²SCAN+rVV10": 0.74, "HSE06-D3(BJ)": 1.08}, "band_edges_from_the_vacuum_eV": {"r²SCAN+rVV10": {"highest_filled": -5.33, "lowest_empty": -4.59}, "HSE06-D3(BJ)": {"highest_filled": -5.44, "lowest_empty": -4.35}}, "dipole_e_Å": -0.38}, {"state": "the path's start", "is": "a minimum", "energy_eV": 0.0, "lengths_Å": {"H145–Cl146": 4.13, "Ge11–H145": 1.53, "Sn15–Cl146": 2.39}}, {"state": "the saddle", "is": "a saddle", "energy_eV": 1.39, "lengths_Å": {"H145–Cl146": 1.29, "Ge11–H145": 3.73, "Sn15–Cl146": 3.02}, "angles_deg": {"Ge11–H145–Cl146": 119, "Sn15–Cl146–H145": 90}, "imaginary_wavenumber_per_cm": 163, "stiff_vibrations_per_cm": [2888], "bonded_neighbours_Å": {"Ge11": "Ge23 2.51, Ge27 2.51, Ge12 2.53", "Sn15": "Ge31 2.62, Ge27 2.62, Ge16 2.73", "H145": "Cl146 1.29", "Cl146": "H145 1.29"}, "loewdin_charges_e": {"Ge11": -0.13, "Sn15": 0.41, "H145": 0.28, "Cl146": -0.07, "mean of all atoms": 0.03}, "gap_eV": {"r²SCAN+rVV10": 0.74, "HSE06-D3(BJ)": 1.09}, "dipole_e_Å": 0.06}, {"state": "the path's end", "is": "a minimum", "energy_eV": 1.3, "lengths_Å": {"H145–Cl146": 1.33, "Ge11–H145": 5.17, "Sn15–Cl146": 3.11}, "stiff_vibrations_per_cm": [2245], "bonded_neighbours_Å": {"Ge11": "Ge27 2.51, Ge23 2.51, Ge12 2.53", "Sn15": "Ge31 2.61, Ge27 2.61, Ge16 2.76", "H145": "Cl146 1.33", "Cl146": "H145 1.33"}, "loewdin_charges_e": {"Ge11": -0.09, "Sn15": 0.43, "H145": 0.23, "Cl146": -0.14, "mean of all atoms": 0.03}, "gap_eV": {"r²SCAN+rVV10": 0.72, "HSE06-D3(BJ)": 1.07}, "dipole_e_Å": -0.09}, {"state": "the surface after the step", "is": "a minimum", "bonded_neighbours_Å": {"Ge11": "Ge23 2.43, Ge27 2.43, Ge12 2.53", "Sn15": "Ge31 2.72, Ge27 2.72, Ge16 2.75"}, "loewdin_charges_e": {"Ge11": 0.2, "Sn15": 0.09, "mean of all atoms": 0.03}, "gap_eV": {"r²SCAN+rVV10": 0.74, "HSE06-D3(BJ)": 1.08}, "band_edges_from_the_vacuum_eV": {"r²SCAN+rVV10": {"highest_filled": -5.12, "lowest_empty": -4.38}, "HSE06-D3(BJ)": {"highest_filled": -5.21, "lowest_empty": -4.13}}, "dipole_e_Å": -0.07}, {"state": "the leaving gas", "is": "a molecule of HCl", "lengths_Å": {"H145–Cl146": 1.28}, "stiff_vibrations_per_cm": [2973], "bonded_neighbours_Å": {"H145": "Cl146 1.28", "Cl146": "H145 1.28"}, "loewdin_charges_e": {"H145": 0.28, "Cl146": -0.19, "mean of all atoms": 0.05}, "homo_lumo_gap_eV": {"r²SCAN+rVV10": 7.77, "HSE06-D3(BJ)": 8.29}}]}, "structures": {"about": "Positions in Å of the reacting groups and the atoms that hold them, with the vacuum along +z. The slab is periodic in its plane, so two bonded atoms may be printed a cell apart. The minima and saddles are r²SCAN+rVV10's.", "the path's start": "Ge11 8.73 7.97 15.27; Ge12 11.20 8.01 14.90; Sn15 8.90 12.04 15.49; Ge16 11.63 12.01 15.85; Ge23 8.06 5.97 14.05; Ge27 8.05 9.98 14.08; Ge31 8.09 14.15 14.14; H145 8.39 7.94 16.77; Cl146 7.74 11.93 17.58", "the saddle": "Ge11 8.61 7.96 15.73; Ge12 11.00 8.00 14.92; Sn15 8.99 12.01 15.16; Ge16 11.64 12.00 15.84; Ge23 8.08 6.11 14.12; Ge27 8.08 9.79 14.09; Ge31 8.07 14.22 14.11; H145 6.72 10.82 17.20; Cl146 7.36 11.82 17.69", "the path's end": "Ge11 8.60 7.95 15.74; Ge12 10.99 8.00 14.92; Sn15 8.91 12.00 15.18; Ge16 11.59 12.00 15.87; Ge23 8.09 6.11 14.12; Ge27 8.07 9.77 14.10; Ge31 8.07 14.22 14.10; H145 5.55 11.99 16.81; Cl146 6.74 12.00 17.40"}, "notes_on_the_results": {"doubts": ["At the saddle none of the step's own bonds is clearly forming or breaking: each is either well beyond a bond's length or little changed by the unstable mode, in which H145 moves most. So it's either a very loose saddle or that of another motion on the way, such as a group's turning. Values that rest on it are this path's, and a better path may lie lower."]}, "run_times": ["relaxations with the learned potential PET-MAD and D3(BJ) (146 atoms): 45 s on 8 vCPUs (Intel Xeon).", "r²SCAN+rVV10 relaxation in our DFT code, with the learned potential PET-MAD choosing the steps, 9 runs (144 to 148 atoms): 137 to 453 s each on 16 vCPUs (AMD EPYC, Intel Xeon).", "r²SCAN+rVV10 single point in our DFT code, with a search for lower electronic states, 11 runs (144 to 146 atoms): 250 to 2,361 s each on 16 vCPUs (AMD EPYC, AMD EPYC 9755, Intel Xeon).", "search for the step's paths with the learned potential PET-MAD and D3(BJ) (146 atoms): 563 s on 16 vCPUs (AMD EPYC).", "r²SCAN+rVV10 search for saddles and their ends in our DFT code, with the learned potential PET-MAD choosing the steps (146 atoms): 7,622 s on 16 vCPUs (Intel Xeon).", "r²SCAN+rVV10 relaxation of a molecule in our DFT code, with the learned potential PET-MAD choosing the steps (2 atoms): 21 s on 8 vCPUs (AMD EPYC).", "r²SCAN+rVV10 single point of a molecule in our DFT code, with a search for lower electronic states (2 atoms): 23 s on 8 vCPUs (AMD EPYC).", "rev-vdW-DF2 single point of a molecule in our DFT code, with a search for lower electronic states (2 atoms): 15 s on 8 vCPUs (Intel Xeon).", "RPBE single point of a molecule in our DFT code, with a search for lower electronic states (2 atoms): 14 s on 8 vCPUs (Intel Xeon).", "HSE06-D3(BJ) single point of a molecule in our DFT code, with a search for lower electronic states (2 atoms): 15 s on 8 vCPUs (Intel Xeon).", "rev-vdW-DF2 single point in our DFT code, with a search for lower electronic states (146 atoms): 378 s on 16 vCPUs (AMD EPYC 9755).", "RPBE single point in our DFT code, with a search for lower electronic states (146 atoms): 243 s on 16 vCPUs (Intel Xeon).", "a run of our DFT code that needed more memory, 2 runs (144 to 146 atoms): 576 to 639 s each on 16 vCPUs (Intel Xeon).", "HSE06-D3(BJ) single point in our DFT code, with a search for lower electronic states (146 atoms): 1,055 s on 32 vCPUs (Intel Xeon).", "rev-vdW-DF2 single points on 3 structures in our DFT code, with a search for lower electronic states (146 atoms): 444 s on 16 vCPUs (AMD EPYC).", "RPBE single points on 3 structures in our DFT code, with a search for lower electronic states (146 atoms): 1,456 s on 16 vCPUs (Intel Xeon).", "HSE06-D3(BJ) single points on 3 structures in our DFT code, with a search for lower electronic states (146 atoms): 2,199 s on 32 vCPUs (AMD EPYC).", "r²SCAN+rVV10 force constants by finite differences in our DFT code, 4 runs (144 to 146 atoms): 1,410 to 4,105 s each on 16 vCPUs (AMD EPYC, Intel Xeon).", "r²SCAN+rVV10 force constants by finite differences in our DFT code (2 atoms): 36 s on 8 vCPUs (Intel Xeon)."]}